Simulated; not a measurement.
{"formula": "CaY2Te2Se2", "space_group": "P2/m", "property": "dielectric response", "method": {"name": "r²SCAN perturbation theory for the field, and r²SCAN+rVV10 finite displacements for the vibrations, at 0 K", "program": "dft", "known_error": "In our tests against measurements, in r²SCAN, electronic permittivities of main-group and closed-shell compounds were typically 4% too high (65 crystals), and static ones under 20 were 4% off (85, mostly measured at room temperature)."}, "notes": ["In our tests on crystals that have gaps under 1.5 eV and no Pb or Bi, the electronic permittivity was up to 40% off.", "The indices and the reflectance, at normal incidence, hold well below the gap and above the vibrations, and the polarisability is by Clausius and Mossotti's relation. A single permittivity is a mean over directions, and the single index and the reflectance follow from the mean electronic permittivity. The principal indices are listed lowest first, and the birefringence is their spread.", "Tensors have x along a and y in the plane of a and b, and a Born tensor is that of the atom at its site's listed position, with a row for each direction of the field. An element's sites are numbered in the structure's order.", "The listed frequencies are harmonic, at Γ and transverse, with each degenerate set given once. Stability away from Γ wasn't calculated.", "The values leave out spin–orbit coupling.", "The remaining notes are on the crystal's structure and ground state.", "The gap in r²SCAN+rVV10 is typically 20 to 30% too narrow, by our tests.", "With spin–orbit coupling a gap in r²SCAN+rVV10 is usually too narrow, so it needn't be nearer the real one than the gap without."], "caution": "Some of these results are doubtful; see the notes after them.", "structure": {"cell": {"a": 7.185, "b": 4.284, "c": 7.276, "beta": 102.63}, "sites": [["Ca", "1a", 0, 0, 0], ["Y", "1f", 0, 0.5, 0.5], ["Y", "1g", 0.5, 0, 0.5], ["Te", "2n", 0.2821, 0.5, 0.2316], ["Se", "2m", 0.2153, 0, 0.7095]], "relaxed_in": "r²SCAN+rVV10", "starting_structure": "a calculated one, made by putting other elements into a structure from the Materials Project or the Crystallography Open Database and relaxing it with the learned potential PET-OMat"}, "values": {"static_permittivity": 13.8, "electronic_permittivity": 6.6, "ionic_permittivity": 7.21, "refractive_index": 2.57, "principal_refractive_indices": [2.428, 2.629, 2.642], "birefringence": 0.214, "reflectance_below_the_gap": 0.193, "electronic_polarisability_Å3_per_formula_unit": 34.0, "static_permittivity_tensor": [[15.0, 0, 0.8], [0, 15.7, 0], [0.8, 0, 10.7]], "electronic_permittivity_tensor": [[6.89, 0, 0.14], [0, 6.98, 0], [0.14, 0, 5.92]], "born_charges_e": [{"site": "Ca", "mean": 2.67, "tensor": [[2.19, 0, -0.09], [0, 2.25, 0], [0.22, 0, 3.59]]}, {"site": "Y1", "mean": 3.23, "tensor": [[3.41, 0, -0.07], [0, 4.25, 0], [-0.16, 0, 2.02]]}, {"site": "Y2", "mean": 3.86, "tensor": [[4.95, 0, 0.23], [0, 4.09, 0], [0.03, 0, 2.53]]}, {"site": "Te", "mean": -2.31, "tensor": [[-2.16, 0, -0.7], [0, -2.72, 0], [-0.7, 0, -2.06]]}, {"site": "Se", "mean": -2.57, "tensor": [[-3.12, 0, 0.66], [0, -2.58, 0], [0.66, 0, -2.01]]}], "infrared_active_frequencies_cm-1": [65, 74, 92, 122, 134, 148, 148, 158, 159, 203, 211, 223], "permittivity_that_each_adds": [0.04, 0.08, 0.22, 0.51, 1.04, 1.81, 0.81, 0.5, 1.11, 0.91, 0.12, 0.05], "other_optical_frequencies_cm-1": [94, 104, 117, 121, 147, 175], "highest_polar_longitudinal_frequency_cm-1": 259}, "ground_state": {"method": "r²SCAN+rVV10", "program": "dft", "energy_above_hull_meV_per_atom": 23, "magnetic_order": "none"}, "notes_on_the_results": {"notes": ["The least direct gap is only 1.33 eV in r²SCAN+rVV10, whose gaps are usually too narrow, so the electronic permittivity and the figures that grow with it may be too large. In our tests r²SCAN's ε∞ was 7% above measurement in GaAs, but 29% in Cu₂O, whose band edge has d states.", "Of the 7.21 that the ions add to the mean permittivity, 1.81 comes from the vibration at 148 cm⁻¹ (kinetic energy 60% Y and 34% Se), 1.11 from that at 159 cm⁻¹ (43% Ca, 31% Te and 25% Y) and 1.04 from that at 134 cm⁻¹ (77% Y and 14% Te). The lowest vibration that adds 0.1 or more is at 92 cm⁻¹ (41% Te, 26% Y, 23% Se and 10% Ca), and adds 0.22. The polar vibrations' mean frequency, weighted by what each adds and taken over inverse squares, is 145 cm⁻¹.", "The lowest optical vibration's kinetic energy is 36% Y, 34% Se and 24% Te, and the highest one's 47% Ca and 45% Y.", "The structure's symmetry forbids piezoelectricity."]}, "run_times": {"this_property": ["r²SCAN+rVV10 finite-difference Γ-point phonons with their ground state (7 atoms, 120 k-points): 69 s on 16 vCPUs (Intel Xeon).", "r²SCAN DFPT permittivity and Born charges with their ground state (7 atoms, 120 k-points, further k-points of its own for the field's response): 34 s on 16 vCPUs (AMD EPYC).", "Together these used 27 vCPU-minutes."]}}